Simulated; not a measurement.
{"formula": "C12H15NO4S", "space_group": "P-1", "property": "spin–orbit splittings at the band edges", "method": {"name": "r²SCAN with spin–orbit coupling", "program": "dft", "known_error": "In our tests on 11 semiconductors with no atom heavier than tellurium, r²SCAN's split-off energies were typically 5% under the measured ones (in Carrier and Wei, arXiv:cond-mat/0403409), while its gaps are usually too narrow, and its spin splittings have had only one test against measurement (Sakano et al., arXiv:1205.3005)."}, "notes": ["The bands, and so the gap, were made self-consistent with spin–orbit coupling, with no atom moved.", "The crystal has an inversion, which with time reversal keeps every level twofold, so no band's spins are split.", "Coordinates of k are in the reciprocal axes of the conventional cell.", "The remaining notes are on the crystal's structure and ground state.", "In a crystal of molecules, the gap in r²SCAN+rVV10 was typically 35 to 45% narrower than by G₀W₀ in our tests."], "structure": {"cell": {"a": 8.035, "b": 9.365, "c": 9.392, "alpha": 99.81, "beta": 102.76, "gamma": 107.18}, "sites": [["C", "2i", 0.0184, 0.17, 0.0943], ["C", "2i", 0.025, 0.416, 0.6793], ["C", "2i", 0.154, 0.3056, 0.1555], ["C", "2i", 0.1656, 0.4787, 0.8306], ["C", "2i", 0.215, 0.4153, 0.0639], ["C", "2i", 0.3045, 0.1273, 0.7975], ["C", "2i", 0.3201, 0.9878, 0.318], ["C", "2i", 0.3256, 0.8695, 0.6895], ["C", "2i", 0.4027, 0.1475, 0.3655], ["C", "2i", 0.406, 0.0307, 0.7392], ["C", "2i", 0.4167, 0.8998, 0.266], ["C", "2i", 0.4201, 0.78, 0.6377], ["H", "2i", 0.0237, 0.9103, 0.8399], ["H", "2i", 0.022, 0.3032, 0.6227], ["H", "2i", 0.0512, 0.8601, 0.0246], ["H", "2i", 0.0589, 0.4947, 0.6084], ["H", "2i", 0.1102, 0.5929, 0.3105], ["H", "2i", 0.1762, 0.5945, 0.887], ["H", "2i", 0.165, 0.089, 0.7247], ["H", "2i", 0.1834, 0.9339, 0.324], ["H", "2i", 0.1865, 0.8145, 0.6895], ["H", "2i", 0.3002, 0.4808, 0.824], ["H", "2i", 0.2983, 0.117, 0.9108], ["H", "2i", 0.3674, 0.4638, 0.3279], ["H", "2i", 0.3549, 0.7751, 0.2293], ["H", "2i", 0.3719, 0.2485, 0.8043], ["H", "2i", 0.3578, 0.6551, 0.5993], ["O", "2i", 0.1067, 0.1612, 0.424], ["O", "2i", 0.1073, 0.3754, 0.9237], ["O", "2i", 0.3507, 0.53, 0.1158], ["O", "2i", 0.3963, 0.3745, 0.5675], ["N", "2i", 0.2572, 0.3656, 0.3068], ["S", "2i", 0.283, 0.2616, 0.4292]], "relaxed_in": "r²SCAN+rVV10", "starting_structure": "a measured one from the Crystallography Open Database"}, "values": {"r²SCAN_gap_without_the_coupling_eV": 3.4, "r²SCAN_gap_with_the_coupling_eV": 3.4, "valence_top_at": "zone-boundary point k = (0, 0, 0.5)", "conduction_bottom_at": "zone-boundary point k = (0, 0.5, 0)", "valence_spin_splitting_meV": 0, "valence_spin_splitting_coefficient_α_eV_Å": 0, "conduction_spin_splitting_meV": 0, "conduction_spin_splitting_coefficient_α_eV_Å": 0}, "ground_state": {"method": "r²SCAN+rVV10", "program": "dft", "energy_above_hull_meV_per_atom": 215, "magnetic_order": "none"}, "notes_on_the_results": {"notes": ["Without the coupling, neither edge is a threefold level that lies clear of the other bands, so no split-off energy is given."]}, "run_times": {"this_property": ["r²SCAN single point, 2 runs (66 atoms): 9 s (18 k-points) and 16 s (72 k-points) on 16 vCPUs (AMD EPYC).", "r²SCAN single point with band energies, 2 runs (66 atoms, 18 k-points): 13 s (bands at 21 k-points) and 21 s (bands at 70 k-points) on 16 vCPUs (AMD EPYC).", "r²SCAN+SOC single point with band energies (66 atoms, 18 k-points, with a search for the band edges over many further k-points): 27 s on 16 vCPUs (AMD EPYC).", "Together these used 23 vCPU-minutes."]}}